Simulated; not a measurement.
{"material": "amorphous Tb₂O₃ on monolayer WSe₂", "family": "amorphous insulators on monolayer channels", "design": {"channel": "WSe2", "host": "Tb", "guest": null, "share": 0.1, "nitrogen": 0}, "what": "one periodic stack of amorphous Tb₂O₃ and monolayer WSe₂, with two interfaces", "formula": "Tb46W12H8O73Se24", "method": "A stack is periodic, with one perfect trigonal prismatic sheet of 12 formula units between the two faces of a film of the insulator. The film was melted and quenched alone by the learned potential PET-MAD, with every mass set to 25 u, and four hydrogens on each face, which extra anions balance (two H₂O in an oxide). Restraints kept it within 21 Å, the anions apart, and each hydrogen on an anion near its face. That potential, with D3's dispersion, laid the sheet on the film and set the stack's height. Then r²SCAN+rVV10 relaxed its atoms for up to about eight steps at Γ, and r²SCAN at one other k-point lined up the sheet and the film's middle by the potentials at their atoms. The insulator's edges are medians over 6 cells of the glass alone, which PET-MAD quenched and r²SCAN relaxed. They are from PBE0 with 1/ε∞ of exact exchange, in one snapshot of PET-MAD's zero-point and 300 K vibrations. The sheet is cut from the 2H crystal, as r²SCAN+rVV10 relaxes that. Its edges are the free sheet's in HSE06, each moved as spin–orbit coupling moves r²SCAN's. The code is our DFT code, but for the crystal, the spin–orbit shifts and the glass's ε∞, which are VASP's.", "check_against_measurements": {"summary": "This method failed its check, against 20 barriers for holes by photoemission on MoS₂ and WS₂ of one or more layers. A change of insulator was 1.31 eV off (root mean square), where 0.5 was allowed and predicting no change gives 1.28. The values were 1.0 eV off, and the worst, one each of TiO₂ and ZnO, 2.5 eV. Three changes of channel on silica were 0.95 eV off, against 0.57. Six conduction edges by internal photoemission were from 0.4 eV too low to 1.4 eV too high. These figures are from before hydrogen was tethered to the anions in the melt. The channel's gap, which the barrier for electrons subtracts, is unchecked, as are the density, the permittivity and the bonds.", "properties": {}}, "known_limit": "Where our DFT code holds a lanthanide's 4f shell in the core, it uses pslibrary's PAW files with an added f projector. That projector was set by agreement with VASP, so a repeat in VASP isn't wholly independent.", "caveats": ["The barriers rest on the dipoles of the film's faces, which the potential and the assumed amount of hydrogen set, and the standard errors leave that out. The potential feels no long-range field, and nothing keeps a film unpolarised. So a stack's barriers are for the film's middle, between faces whose own can differ by 2 eV. An insulator that is grown on a sheet may meet it quite differently, and its screening of the sheet's gap isn't included.", "A stack has a gap if r²SCAN gives it over 0.3 eV at its one k-point. The others are averaged in, and the mean is unsound if they are the majority.", "The learned potential treated Tb as Y. DFT has Tb with its 4f shell in the core, so the edges leave out any 4f levels.", "By our own rule, a cell is partly crystallised if its cations' strongest Bragg peak is over half a perfect crystal's. Glassy ones have 0.15 to 0.4 of it, and some lie between.", "The hybrid's gaps of these glasses can miss those of real films by about 2 eV either way. Silica's is 9.9 eV against a measured 8.9 (Afanas'ev and Stesmans, 2000).", "The quick quench leaves defects in some films, such as molecules of water, or silicon with under four anions."], "this_stack": {"electron_barrier_ev": 2.836, "hole_barrier_ev": 0.559, "r2scan_gap_at_one_k_point_ev": 1.276}, "mean_of_all_stacks": {"electron_barrier_ev": 2.622, "hole_barrier_ev": 0.774, "percent_with_a_gap": 100.0}, "partly_crystallised": false, "strongest_bragg_peak_of_the_cations": 0.326, "closest_pair_across_without_hydrogen": {"atoms": "Se–O", "angstrom": 2.91}, "hydrogens_on_no_anion": 0, "oxygens_with_two_or_more_hydrogens": 0, "quench_ps": 14.7, "structure_from_learned_potential": {"lattice_angstrom": [[11.424, 0.0, 0.0], [-5.712, 9.894, 0.0], [0.0, 0.0, 25.095]], "sites_fractional": [["W", 0.1483, 0.6687, 0.0641], ["Se", 0.8166, 0.3372, 0.9968], ["Se", 0.8191, 0.3393, 0.1289], ["W", 0.318, 0.0083, 0.0641], ["Se", 0.9854, 0.6712, 0.9964], ["Se", 0.9829, 0.6716, 0.1294], ["W", 0.1511, 0.1704, 0.0612], ["Se", 0.8183, 0.8381, 0.9955], ["Se", 0.8182, 0.8383, 0.1289], ["W", 0.3166, 0.5056, 0.0622], ["Se", 0.9845, 0.1716, 0.9953], ["Se", 0.9864, 0.1711, 0.1279], ["W", 0.4865, 0.8387, 0.0652], ["Se", 0.1508, 0.5061, 0.9962], ["Se", 0.1504, 0.5029, 0.1296], ["W", 0.4861, 0.3394, 0.0618], ["Se", 0.1519, 0.0033, 0.9959], ["Se", 0.149, 0.0052, 0.1291], ["W", 0.6522, 0.6724, 0.0625], ["Se", 0.3185, 0.3387, 0.9953], ["Se", 0.3183, 0.3395, 0.126], ["W", 0.8189, 0.0039, 0.0624], ["Se", 0.483, 0.6725, 0.9976], ["Se", 0.4847, 0.6696, 0.1297], ["W", 0.651, 0.1719, 0.0638], ["Se", 0.3171, 0.8389, 0.0016], ["Se", 0.3169, 0.8389, 0.1303], ["W", 0.8181, 0.5058, 0.0625], ["Se", 0.4854, 0.1709, 0.997], ["Se", 0.4847, 0.175, 0.1296], ["W", 0.9838, 0.8377, 0.0623], ["Se", 0.6524, 0.5059, 0.9957], ["Se", 0.6512, 0.5051, 0.1288], ["W", 0.9853, 0.3385, 0.0623], ["Se", 0.6504, 0.0045, 0.9978], ["Se", 0.6549, 0.0067, 0.1299], ["Tb", 0.222, 0.8739, 0.6941], ["Tb", 0.6633, 0.0916, 0.5021], ["O", 0.6358, 0.508, 0.5288], ["Tb", 0.5584, 0.832, 0.6791], ["Tb", 0.7616, 0.2151, 0.8536], ["O", 0.4863, 0.412, 0.2952], ["O", 0.9262, 0.5693, 0.4407], ["O", 0.9526, 0.9226, 0.588], ["O", 0.0887, 0.4755, 0.6615], ["O", 0.5931, 0.769, 0.8784], ["Tb", 0.7326, 0.1523, 0.3048], ["Tb", 0.3184, 0.653, 0.4539], ["O", 0.8844, 0.0926, 0.3297], ["O", 0.0569, 0.2585, 0.7613], ["O", 0.6797, 0.3909, 0.8521], ["Tb", 0.0247, 0.5489, 0.3721], ["O", 0.1805, 0.1349, 0.8243], ["O", 0.7178, 0.4675, 0.7211], ["O", 0.7144, 0.1933, 0.7705], ["O", 0.4663, 0.8773, 0.472], ["Tb", 0.9822, 0.4679, 0.5088], ["Tb", 0.8388, 0.1059, 0.7452], ["O", 0.3541, 0.544, 0.5187], ["O", 0.9271, 0.961, 0.7471], ["Tb", 0.4193, 0.4443, 0.3732], ["Tb", 0.2397, 0.5698, 0.5953], ["O", 0.361, 0.4738, 0.6311], ["O", 0.9249, 0.7861, 0.8407], ["O", 0.9218, 0.2525, 0.2475], ["O", 0.5321, 0.3403, 0.6405], ["O", 0.7958, 0.797, 0.3939], ["Tb", 0.4869, 0.9828, 0.7817], ["O", 0.2459, 0.9903, 0.4333], ["Tb", 0.6827, 0.3726, 0.5739], ["O", 0.3566, 0.104, 0.883], ["Tb", 0.2, 0.1177, 0.3857], ["O", 0.5144, 0.1147, 0.5553], ["Tb", 0.9638, 0.2119, 0.4025], ["Tb", 0.7575, 0.6448, 0.4607], ["O", 0.4521, 0.9498, 0.694], ["Tb", 0.1415, 0.1241, 0.7373], ["Tb", 0.0323, 0.7806, 0.5813], ["Tb", 0.8679, 0.8699, 0.6644], ["O", 0.7651, 0.3177, 0.4988], ["Tb", 0.1603, 0.6549, 0.8164], ["O", 0.2164, 0.7342, 0.397], ["O", 0.3598, 0.0979, 0.3401], ["O", 0.4596, 0.7619, 0.5965], ["O", 0.4329, 0.631, 0.7206], ["O", 0.5579, 0.0946, 0.244], ["Tb", 0.2105, 0.3281, 0.4976], ["O", 0.4608, 0.1612, 0.7665], ["O", 0.8607, 0.0978, 0.8392], ["Tb", 0.121, 0.7943, 0.4644], ["O", 0.5854, 0.9732, 0.3529], ["O", 0.683, 0.7779, 0.4972], ["O", 0.2129, 0.7854, 0.8892], ["Tb", 0.1307, 0.3118, 0.8404], ["O", 0.6422, 0.4894, 0.3923], ["O", 0.0768, 0.372, 0.5553], ["Tb", 0.4496, 0.6172, 0.8079], ["Tb", 0.3673, 0.1339, 0.4979], ["O", 0.7865, 0.3058, 0.6455], ["O", 0.3902, 0.7721, 0.8214], ["O", 0.6562, 0.6446, 0.782], ["Tb", 0.9294, 0.5283, 0.6761], ["O", 0.9839, 0.7525, 0.6682], ["Tb", 0.8074, 0.5804, 0.7968], ["O", 0.5361, 0.1465, 0.4396], ["O", 0.2132, 0.7614, 0.6215], ["O", 0.6609, 0.7052, 0.6461], ["O", 0.9875, 0.5871, 0.7627], ["O", 0.0773, 0.012, 0.315], ["O", 0.46, 0.6417, 0.3979], ["O", 0.2808, 0.2256, 0.5472], ["Tb", 0.7889, 0.868, 0.8189], ["O", 0.2238, 0.93, 0.5355], ["Tb", 0.2188, 0.4333, 0.712], ["O", 0.3484, 0.294, 0.437], ["O", 0.7852, 0.0519, 0.4448], ["O", 0.9038, 0.5448, 0.5799], ["Tb", 0.1533, 0.9279, 0.8531], ["O", 0.7474, 0.7063, 0.2641], ["Tb", 0.6429, 0.8563, 0.409], ["O", 0.3596, 0.4214, 0.854], ["Tb", 0.4089, 0.2706, 0.8231], ["O", 0.1794, 0.6693, 0.5177], ["O", 0.7826, 0.0159, 0.6655], ["O", 0.1776, 0.2922, 0.3491], ["Tb", 0.0678, 0.1815, 0.2797], ["O", 0.2528, 0.1945, 0.2357], ["O", 0.3526, 0.3404, 0.7356], ["Tb", 0.9306, 0.2241, 0.6184], ["O", 0.6458, 0.908, 0.7649], ["Tb", 0.9056, 0.8235, 0.3238], ["Tb", 0.6972, 0.3343, 0.4133], ["O", 0.9242, 0.6399, 0.3269], ["Tb", 0.608, 0.2479, 0.7021], ["O", 0.823, 0.0963, 0.5523], ["O", 0.1054, 0.2227, 0.6618], ["O", 0.2269, 0.8717, 0.7823], ["O", 0.9907, 0.4028, 0.8703], ["O", 0.1085, 0.4389, 0.4396], ["Tb", 0.7018, 0.507, 0.3075], ["Tb", 0.446, 0.2057, 0.2727], ["O", 0.2254, 0.0535, 0.674], ["Tb", 0.4086, 0.9678, 0.3885], ["O", 0.0624, 0.1289, 0.4556], ["Tb", 0.3042, 0.2514, 0.6299], ["O", 0.8636, 0.3241, 0.372], ["O", 0.657, 0.3017, 0.3132], ["Tb", 0.5512, 0.6361, 0.5623], ["O", 0.5589, 0.043, 0.8699], ["Tb", 0.4345, 0.8456, 0.8992], ["Tb", 0.5486, 0.5201, 0.6963], ["Tb", 0.892, 0.9682, 0.5104], ["O", 0.2193, 0.508, 0.7961], ["Tb", 0.3763, 0.8865, 0.5648], ["O", 0.947, 0.7938, 0.4967], ["H", 0.9233, 0.2998, 0.2155], ["H", 0.5167, 0.0104, 0.225], ["H", 0.6789, 0.7153, 0.2457], ["H", 0.2899, 0.27, 0.2113], ["H", 0.4342, 0.0906, 0.8864], ["H", 0.6775, 0.4201, 0.888], ["H", 0.0022, 0.4335, 0.9067], ["H", 0.608, 0.7219, 0.907]]}, "structure_after_r2scan": {"lattice_angstrom": [[11.424, 0.0, 0.0], [-5.712, 9.894, 0.0], [0.0, 0.0, 25.095]], "sites_fractional": [["W", 0.1602, 0.7107, 0.0683], ["Se", 0.8269, 0.3772, 0.0013], ["Se", 0.8286, 0.3789, 0.134], ["W", 0.3279, 0.0473, 0.0684], ["Se", 0.9959, 0.7109, 0.0003], ["Se", 0.9938, 0.7121, 0.1344], ["W", 0.1628, 0.2111, 0.0663], ["Se", 0.8283, 0.8776, 0.9999], ["Se", 0.829, 0.8788, 0.1336], ["W", 0.3256, 0.5439, 0.0675], ["Se", 0.9958, 0.2121, 0.9999], ["Se", 0.9969, 0.2101, 0.1327], ["W", 0.4965, 0.8807, 0.0692], ["Se", 0.1606, 0.546, 0.0006], ["Se", 0.1603, 0.5438, 0.1347], ["W", 0.4952, 0.3799, 0.067], ["Se", 0.1626, 0.0441, 0.9999], ["Se", 0.1591, 0.0446, 0.1339], ["W", 0.6622, 0.7119, 0.0673], ["Se", 0.3288, 0.3795, 0.9998], ["Se", 0.3274, 0.3784, 0.133], ["W", 0.8287, 0.0444, 0.0665], ["Se", 0.4925, 0.7117, 0.0026], ["Se", 0.4946, 0.7106, 0.1344], ["W", 0.661, 0.2107, 0.0683], ["Se", 0.3276, 0.8803, 0.0039], ["Se", 0.3277, 0.8794, 0.1352], ["W", 0.8282, 0.546, 0.0674], ["Se", 0.4952, 0.212, 0.0013], ["Se", 0.4953, 0.2144, 0.1344], ["W", 0.995, 0.8777, 0.0667], ["Se", 0.6621, 0.5456, 0.0002], ["Se", 0.6615, 0.5455, 0.134], ["W", 0.9955, 0.3782, 0.0672], ["Se", 0.6614, 0.0454, 0.001], ["Se", 0.6655, 0.0461, 0.1347], ["Tb", 0.1701, 0.8259, 0.7024], ["Tb", 0.6492, 0.0631, 0.4998], ["O", 0.6347, 0.4996, 0.5272], ["Tb", 0.5556, 0.8175, 0.6789], ["Tb", 0.755, 0.2078, 0.8501], ["O", 0.4845, 0.4036, 0.2907], ["O", 0.9185, 0.5499, 0.4379], ["O", 0.9509, 0.9144, 0.5847], ["O", 0.0745, 0.4437, 0.6566], ["O", 0.589, 0.7587, 0.8788], ["Tb", 0.7349, 0.1457, 0.301], ["Tb", 0.3211, 0.6418, 0.4518], ["O", 0.8852, 0.078, 0.3246], ["O", 0.0569, 0.2471, 0.7611], ["O", 0.6872, 0.3904, 0.8479], ["Tb", 0.0212, 0.5334, 0.3693], ["O", 0.1793, 0.1269, 0.8267], ["O", 0.7212, 0.4594, 0.7186], ["O", 0.7106, 0.1833, 0.7678], ["O", 0.4795, 0.8613, 0.4554], ["Tb", 0.9747, 0.4438, 0.505], ["Tb", 0.8388, 0.0986, 0.7427], ["O", 0.3535, 0.531, 0.5179], ["O", 0.9222, 0.9502, 0.7465], ["Tb", 0.4153, 0.4267, 0.3707], ["Tb", 0.2332, 0.5567, 0.591], ["O", 0.3521, 0.4548, 0.6321], ["O", 0.9264, 0.7796, 0.8402], ["O", 0.9354, 0.2653, 0.249], ["O", 0.5241, 0.3271, 0.6398], ["O", 0.7975, 0.7828, 0.3889], ["Tb", 0.475, 0.9696, 0.7779], ["O", 0.2417, 0.9699, 0.4325], ["Tb", 0.6736, 0.3536, 0.5707], ["O", 0.3577, 0.1003, 0.888], ["Tb", 0.1977, 0.1007, 0.3846], ["O", 0.5128, 0.1077, 0.5572], ["Tb", 0.9617, 0.1976, 0.3993], ["Tb", 0.7559, 0.6318, 0.4567], ["O", 0.4279, 0.9227, 0.687], ["Tb", 0.1415, 0.1102, 0.7382], ["Tb", 0.0226, 0.7651, 0.579], ["Tb", 0.8647, 0.8653, 0.661], ["O", 0.754, 0.2958, 0.4968], ["Tb", 0.1547, 0.6422, 0.8196], ["O", 0.2129, 0.7169, 0.3953], ["O", 0.3656, 0.094, 0.34], ["O", 0.4497, 0.7566, 0.5949], ["O", 0.4295, 0.6176, 0.7197], ["O", 0.5507, 0.0742, 0.2391], ["Tb", 0.2101, 0.3131, 0.4953], ["O", 0.4572, 0.1522, 0.7661], ["O", 0.8589, 0.0933, 0.8383], ["Tb", 0.1201, 0.7735, 0.4651], ["O", 0.584, 0.9633, 0.3446], ["O", 0.6811, 0.7661, 0.493], ["O", 0.2128, 0.7747, 0.8941], ["Tb", 0.1265, 0.3029, 0.84], ["O", 0.636, 0.4714, 0.3898], ["O", 0.0741, 0.352, 0.5521], ["Tb", 0.4469, 0.6075, 0.8069], ["Tb", 0.3614, 0.1108, 0.4978], ["O", 0.7787, 0.2918, 0.6424], ["O", 0.384, 0.7618, 0.8217], ["O", 0.6584, 0.6394, 0.7805], ["Tb", 0.9276, 0.5133, 0.6679], ["O", 0.9581, 0.7328, 0.6652], ["Tb", 0.8128, 0.5804, 0.7915], ["O", 0.5288, 0.1252, 0.4393], ["O", 0.1809, 0.7252, 0.6281], ["O", 0.654, 0.697, 0.6434], ["O", 0.0117, 0.6125, 0.7537], ["O", 0.0864, 0.0057, 0.3081], ["O", 0.4587, 0.6245, 0.3946], ["O", 0.2766, 0.208, 0.5464], ["Tb", 0.7859, 0.861, 0.818], ["O", 0.2266, 0.9083, 0.5389], ["Tb", 0.214, 0.4198, 0.7102], ["O", 0.3455, 0.2757, 0.4357], ["O", 0.7826, 0.0383, 0.4414], ["O", 0.8981, 0.5271, 0.5768], ["Tb", 0.1525, 0.9218, 0.8571], ["O", 0.7475, 0.6982, 0.2593], ["Tb", 0.6405, 0.8448, 0.4015], ["O", 0.3563, 0.4145, 0.8544], ["Tb", 0.4066, 0.2621, 0.8238], ["O", 0.1686, 0.6411, 0.5161], ["O", 0.7733, 0.0045, 0.6641], ["O", 0.179, 0.2794, 0.3469], ["Tb", 0.0742, 0.1768, 0.2765], ["O", 0.2717, 0.2202, 0.23], ["O", 0.3482, 0.327, 0.7368], ["Tb", 0.9277, 0.212, 0.6161], ["O", 0.6391, 0.8988, 0.7639], ["Tb", 0.9095, 0.8161, 0.3183], ["Tb", 0.6904, 0.316, 0.4127], ["O", 0.9271, 0.6311, 0.3228], ["Tb", 0.6071, 0.2429, 0.7008], ["O", 0.8169, 0.0801, 0.5497], ["O", 0.0954, 0.1989, 0.6628], ["O", 0.2303, 0.8707, 0.7883], ["O", 0.9886, 0.4064, 0.8673], ["O", 0.1021, 0.4206, 0.4359], ["Tb", 0.7018, 0.5003, 0.3063], ["Tb", 0.4485, 0.1945, 0.2703], ["O", 0.2077, 0.0206, 0.6742], ["Tb", 0.4061, 0.9488, 0.386], ["O", 0.0606, 0.1142, 0.4526], ["Tb", 0.2941, 0.2303, 0.6293], ["O", 0.8539, 0.3054, 0.3698], ["O", 0.6582, 0.295, 0.3063], ["Tb", 0.553, 0.6302, 0.5585], ["O", 0.5534, 0.0346, 0.8671], ["Tb", 0.4336, 0.8389, 0.8991], ["Tb", 0.5425, 0.5069, 0.6928], ["Tb", 0.8891, 0.9562, 0.506], ["O", 0.2149, 0.4986, 0.7951], ["Tb", 0.3737, 0.8979, 0.5941], ["O", 0.9457, 0.7805, 0.4946], ["H", 0.9496, 0.3356, 0.2244], ["H", 0.5006, 0.9769, 0.2402], ["H", 0.6736, 0.7037, 0.2437], ["H", 0.3318, 0.316, 0.2374], ["H", 0.4346, 0.0851, 0.8882], ["H", 0.6875, 0.4237, 0.8834], ["H", 0.9912, 0.4366, 0.9035], ["H", 0.6034, 0.7054, 0.905]]}, "definitions": "The barrier for holes is the channel's valence edge less the insulator's, and that for electrons is the insulator's conduction edge less the channel's. By our own rule, the glass's valence edge passes over one filled level for every 20 anions, which in oxides usually puts it 0.2 to 0.7 eV under the highest, and with nitrogen can put it further. Its conduction edge passes over up to as many empty levels that are spread over fewer than ten atoms.", "run_times": ["r²SCAN and HSE06 on the channel in our DFT code, 2 runs (3 to 12 atoms): 24 to 45 s each on 16 vCPUs (AMD EPYC, Intel Xeon).", "melt, quench and vibrations of the glass with PET-MAD, 6 runs (95 atoms): 2,027 to 2,539 s each on 4 vCPUs (AMD EPYC).", "r²SCAN relaxation of the glass in our DFT code, 6 runs (95 atoms): 109 to 561 s each on 16 vCPUs (AMD EPYC, Intel Xeon).", "levels of the glass in our DFT code, once with HSE06 and twice with dielectric-dependent PBE0, 6 runs (95 atoms): 208 to 405 s each on 16 vCPUs (AMD EPYC).", "melt and quench of the film with PET-MAD, 16 runs (127 atoms): 1,798 to 2,448 s each on 4 vCPUs (AMD EPYC).", "relaxation of the sheet on the film with PET-MAD and D3, 16 runs (163 atoms): 345 to 627 s each on 4 vCPUs (AMD EPYC).", "r²SCAN+rVV10 relaxation of the stack in our DFT code, 16 runs (163 atoms): 105 to 261 s each on 16 vCPUs (AMD EPYC, Intel Xeon)."]}